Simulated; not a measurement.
{"series": "The size of P on a site of Ta in metals", "what_changes": "the host", "about": "These values are gathered from the members' own records, and the series may have further members that aren't given here. A pair of members is compared in the methods that have both. The methods disagree on it if two put it in opposite orders, each by more than any stated margin, and it's otherwise too close to tell if one is within that margin. Signs are counted likewise. A percentage is null where the mean size is within the margin. Agreement between methods doesn't show that they're right.", "quantities": [{"quantity": "the relaxation volume, in Å³", "methods_and_checks": ["Plane-wave PAW DFT, from supercells' stresses, with each method on its own lattice. On about 4×4×4 k-points the main method (PBEsol, or RPBE in Fe, Co and Ni) missed 63 measured volumes of solutes and vacancies in elemental metals by just over 25% of their mean size on average, with every clear sign right, which narrowly fails a mark that was set beforehand. It was worst in iron and for both vacancies that were checked, whose contractions came out about twice the measured ones. No compound was checked. The series' departures from straight lines depend on the k-mesh, and are unsure."], "members": [{"member": "WC-type TaN", "PBEsol": -0.4, "r²SCAN": 0.8, "RPBE": 0.5}, {"member": "rock-salt TaC", "PBEsol": -3.2, "r²SCAN": -3.0, "RPBE": -3.1}], "agreement": {"margin": 0.7, "all methods": {"on_each_member's_sign": {"agree": 1, "disagree": 0, "too_close_to_tell": 1}, "on_each_pair's_order": {"agree": 1, "disagree": 0}}, "r²SCAN against PBEsol": {"on_each_member's_sign": {"agree": 1, "disagree": 0, "too_close_to_tell": 1}, "on_each_pair's_order": {"agree": 1, "disagree": 0}, "mean_difference": 0.7, "mean_absolute_difference_as_percent_of_the_mean_size": 38.9, "mean_absolute_difference_in_changes_between_members_as_percent_of_their_mean_size": 35.7}, "RPBE against PBEsol": {"on_each_member's_sign": {"agree": 1, "disagree": 0, "too_close_to_tell": 1}, "on_each_pair's_order": {"agree": 1, "disagree": 0}, "mean_difference": 0.5, "mean_absolute_difference_as_percent_of_the_mean_size": 27.8, "mean_absolute_difference_in_changes_between_members_as_percent_of_their_mean_size": 28.6}}}]}